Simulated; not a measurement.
{"formula": "CoP2", "space_group": "P2_1/c", "property": "relaxed structure and ground state", "method": {"name": "r²SCAN", "program": "ABINIT 10.8.3", "in_general": "The crystal is relaxed with density functional theory in ABINIT, a plane-wave PAW code, using r²SCAN, a meta-GGA functional, with spin. DFT starts from a learned potential's guess (PET-MAD or PET-OMat) where that lies near the starting structure, and from the starting structure too where the guess goes far. A few collinear magnetic orders are tried wherever a moment survives, and the relaxation keeps the starting symmetry unless such an order lowers it. All this is at 0 K, for perfectly ordered crystals, without zero-point energy, spin–orbit coupling, a Hubbard U or long-range dispersion forces. ABINIT's PAW files are the JTH set, which was made with PBE.", "caveats": ["r²SCAN puts the magnetic metals Cr, Fe and Co too low in energy beside many of their compounds, so one that has been made can seem unstable, most of all where that element is among its competing phases. In our tests, the formation energies of CoSb, Co₂P, Zr₂Co, HfCo₂, FeGe, FeSi and Cr₃Si lay about 0.1 to 0.2 eV per atom above measured ones, but those of Pt's alloys with Cr or Fe (CrPt₃, FePt, FePt₃ and Fe₃Pt) lay about as far below."]}, "notes": ["r²SCAN puts the magnetic metals Cr, Fe and Co too low in energy beside many of their compounds, so one that has been made can seem unstable, most of all where that element is among its competing phases. In our tests, the formation energies of CoSb, Co₂P, Zr₂Co, HfCo₂, FeGe, FeSi and Cr₃Si lay about 0.1 to 0.2 eV per atom above measured ones, but those of Pt's alloys with Cr or Fe (CrPt₃, FePt, FePt₃ and Fe₃Pt) lay about as far below."], "structure": {"cell": {"a": 5.528, "b": 5.532, "c": 5.594, "beta": 114.36}, "sites": [["Co", "4e", 0.2281, 0.0018, 0.2127], ["P", "4e", 0.1607, 0.1278, 0.8188], ["P", "4e", 0.3422, 0.6261, 0.1333]], "relaxed_in": "r²SCAN", "starting_structure": "a measured one from the Crystallography Open Database", "before_relaxation": {"space_group": "P2_1/c", "cell": {"a": 5.551, "b": 5.549, "c": 5.614, "beta": 114.71}, "sites": [["Co", "4e", 0.2292, 0.0012, 0.2141], ["P", "4e", 0.1617, 0.1279, 0.818], ["P", "4e", 0.341, 0.6267, 0.1352]]}}, "values": {"volume_Å3_per_atom": 12.99, "density_g_per_cm3": 5.15, "formation_energy_eV_per_atom": -0.508, "band_gap_eV": 0.53, "least_direct_gap_eV": 0.55, "magnetic_order": "none"}, "measured": ["Measured at an unlisted temperature: a = 5.551 Å, b = 5.549 Å, c = 5.614 Å and β = 114.71° (Jeitschko et al., Journal of Solid State Chemistry 52, 320, 1984; COD 1536136). The relaxed volume is 0.8% smaller. In the measured cell, the relaxed fractional coordinates put every atom within 0.02 Å of its measured place."], "notes_on_the_results": {"notes": ["Relaxed CoP₂: space group P2_1/c, 12 atoms in the primitive cell, 12.99 Å³ per atom, 5.15 g/cm³", "Neighbours: Co has 6 P at 2.19 to 2.28 Å and 1 Co at 2.66 Å [CoP₆ octahedron, angles 80 to 106°]. P1 has 3 Co (1 at 2.19, 1 at 2.20 and 1 at 2.21 Å) and 1 P at 2.22 Å. P2 has 1 P at 2.22 Å and 3 Co (2 at 2.27 and 1 at 2.28 Å).", "Formation energy: −0.508 eV per atom, from ferromagnetic fcc Co (space group Fm-3m, lower in r²SCAN than its usual form) and black P (space group Cmce; measured enthalpies start from red P or else from white P, which lies higher).", "Magnetism: no moments survive from a start with parallel spins.", "Band gap (r²SCAN): 0.53 eV, indirect, from the zone-boundary point k = (0.5, 0, 0) to a point near k = (0.04, 0, 0.21). The least direct gap is 0.55 eV, at the zone-boundary point k = (0.5, 0, 0). Here k is in the reciprocal axes of the conventional cell."]}, "run_times": {"this_calculation": ["The learned potential PET-OMat, first guess at the structure, which DFT may not use (12 atoms): 7 s on 4 vCPUs (Intel Xeon).", "ABINIT, r²SCAN single point, 2 runs (12 atoms): 2.8 min (128 k-points) and 3.0 min (36 k-points, spin-polarised, light settings) on 16 vCPUs (Intel Xeon).", "The learned potential PET-OMat, finite-difference Hessian to precondition DFT's relaxation (12 atoms): 12 s on 4 vCPUs (Intel Xeon).", "ABINIT, r²SCAN relaxation (12 atoms, 72 k-points, 3 steps): 4.1 min on 16 vCPUs (Intel Xeon).", "ABINIT, r²SCAN single point with band energies (12 atoms, 128 k-points, bands at 310 k-points): 6.3 min on 16 vCPUs (Intel Xeon).", "Together these used 4.4 vCPU-hours."]}}